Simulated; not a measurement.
{"series": "The residual resistivity of WSi2 (C11b) with W on sites of Si", "what_changes": "their number", "about": "These values are gathered from the members' own records, and the series may have further members that aren't given here. A pair of members is compared in the methods that have both. The methods disagree on it if two put it in opposite orders, each by more than any stated margin, and it's otherwise too close to tell if one is within that margin. Signs are counted likewise. A percentage is null where the mean size is within the margin. Agreement between methods doesn't show that they're right.", "quantities": [{"quantity": "the residual resistivity, in µΩ·cm", "methods_and_checks": ["The Kubo–Greenwood formula on plane-wave DFT in VASP, with our own extrapolation from an added scattering rate η to none, in three random supercells of about 200 sites, with their atoms at rest after relaxations by a learned potential and then PBEsol. The cells' scatter leaves a value unsure by several per cent or more, in all the methods alike, so close members' order is unsure. We didn't calculate whether a crystal would hold so much disorder. We compared about 680 of our results with about 3 defects for each 100 sites, in PBEsol, with the dilute limit by another method and program, which they needn't match exactly. In hosts with ample carriers, about 530 defects with no spin gave a median of 0.99 times that limit, with four fifths between 0.78 and 1.22 times, and all between 0.3 and 2.5. Another 70 weak scatterers, whose limit is under 5 µΩ·cm, gave 0.8 to 2.3 times, and 34 that were run with spin 0.2 to 1.9. In semimetals and other hosts with few carriers, 46 gave 0.1 to 3.3 times. That leaves out the cases that we call unresolved and ten whose guests lay in another place, and no larger amount was compared. The functionals share these errors, so their spread is no bound on them. This method narrowly passed its lab check on crystals. r²SCAN (or PBEsol, for three with moments) was off by a factor of 1.32 on average, where our limit for passing is 1.35, against the measured residual resistivities of 21 crystals with 2 to 26% of vacancies or solutes. It gave 0.6 to 1.3 times the measured value, but 3.5 times for one nitride whose perfect crystal is unstable. It put in the right order all ten pairs that differ only in amount, and whose measured values differ by over 20%. None had interstitials or exchanged atoms, and none was of NiAl, TiN, Ru, Mo, Rh or Ir."], "members": [{"member": "3.2 for each 100 of all its sites, which is 5% of its Si sites", "note": "The perfect crystal has few or slow carriers, which so few k-points sample poorly, so with few or weak defects the value may be off severalfold. Spin–orbit coupling, which these values lack, raised the resistivity of a lone defect of their sort by 29% in our other runs.", "r²SCAN": 296.0, "PBEsol": 276.0, "LDA": 272.0}, {"member": "5.8 for each 100 of all its sites, which is 9% of its Si sites", "note": "Above about 300 µΩ·cm, localisation and the functionals' too small gaps matter, so the true value may be far higher. The perfect crystal has few or slow carriers, which so few k-points sample poorly, so with few or weak defects the value may be off severalfold. Spin–orbit coupling, which these values lack, raised the resistivity of a lone defect of their sort by 29% in our other runs.", "r²SCAN": 360.0, "PBEsol": 331.0, "LDA": 327.0}, {"member": "12.2 for each 100 of all its sites, which is 18% of its Si sites", "note": "Above about 300 µΩ·cm, localisation and the functionals' too small gaps matter, so the true value may be far higher. The perfect crystal has few or slow carriers, which so few k-points sample poorly, so with few or weak defects the value may be off severalfold. Spin–orbit coupling, which these values lack, raised the resistivity of a lone defect of their sort by 29% in our other runs. A cell changed its shape by 3%, which a film's surroundings might not allow.", "r²SCAN": 317.0, "PBEsol": 292.0, "LDA": 288.0}], "agreement": {"margin": 2.0, "all methods": {"on_each_member's_sign": {"agree": 3, "disagree": 0}, "on_each_pair's_order": {"agree": 3, "disagree": 0}}, "PBEsol against r²SCAN": {"on_each_member's_sign": {"agree": 3, "disagree": 0}, "on_each_pair's_order": {"agree": 3, "disagree": 0}, "mean_difference": -24.7, "mean_absolute_difference_as_percent_of_the_mean_size": 7.6, "mean_absolute_difference_in_changes_between_members_as_percent_of_their_mean_size": 14.1}, "LDA against r²SCAN": {"on_each_member's_sign": {"agree": 3, "disagree": 0}, "on_each_pair's_order": {"agree": 3, "disagree": 0}, "mean_difference": -28.7, "mean_absolute_difference_as_percent_of_the_mean_size": 8.8, "mean_absolute_difference_in_changes_between_members_as_percent_of_their_mean_size": 14.1}}}]}